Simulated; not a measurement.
{"formula": "NaC3O3", "space_group": "Fddd", "property": "Bader charges", "method": {"name": "r²SCAN, with Bader's analysis of the density", "program": "our DFT code", "known_error": "In our tests on over 100 crystals, our DFT code's and VASP's mean charges of an element differed by 0.01 e in the median, and by about 0.3 e at most, in perchlorates, where our DFT code's match a calculation with all the electrons."}, "notes": ["A Bader charge is not an oxidation state: in a salt it's usually smaller, and in an alloy it also counts how the atoms share the space.", "Our own script averages the atoms' charges, and gives any maximum of the density on a bond between two like atoms of a non-metal or metalloid to those atoms."], "structure": {"origin_choice": 2, "cell": {"a": 7.901, "b": 11.34, "c": 14.253}, "sites": [["Na", "16f", 0.125, 0.2713, 0.125], ["C", "16g", 0.125, 0.125, 0.5216], ["C", "32h", 0.0354, 0.368, 0.9264], ["O", "16g", 0.125, 0.125, 0.4343], ["O", "32h", 0.0781, 0.3568, 0.2814]], "relaxed_in": "r²SCAN", "starting_structure": "a measured one from the Crystallography Open Database"}, "values": {"mean_charges_e": {"Na": 0.9, "C": 0.9, "O": -1.2}, "mean_basin_volumes_Å3": {"Na": 8.7, "C": 7.1, "O": 16.6}}, "ground_state": {"method": "r²SCAN", "program": "our DFT code", "energy_above_hull_meV_per_atom": 268, "magnetic_order": "none"}, "notes_on_the_results": {"notes": ["The remaining notes are on the crystal's structure and ground state.", "At its size, the gap in r²SCAN is typically 20 to 40% too narrow, by our tests, and can be under half the real one."]}, "run_times": {"this_property": ["Our DFT code, r²SCAN single point with Bader charges (28 atoms, 128 k-points): 13 s on 16 vCPUs (AMD EPYC)."]}}